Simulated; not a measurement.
{"property": "adsorption energy", "adsorbate": "O2", "adsorbate_name": "oxygen", "adsorbate_formula": "O2", "surface": "bare bixbyite In₂O₃(111)", "series": ["Adsorption of light diatomic gases on bare bixbyite In₂O₃(111), changing the molecule", "Adsorption of oxidants on bare bixbyite In₂O₃(111), changing the oxidant", "Adsorption of O2 on bare oxides, changing the oxide", "Adsorption of O2 on bixbyite In₂O₃(111), changing how the surface is ended"], "definition": "The energy of the slab with one adsorbate, less those of the relaxed clean slab and the free adsorbate, so that a negative one means binding. It has no zero-point, thermal or spin–orbit term.", "method": "Plane-wave PAW DFT, with a dipole correction and Gaussian smearing of 0.01 eV, extrapolated to none. r²SCAN+rVV10 relaxed the slabs at a cutoff of 570 eV with the Γ point. rev-vdW-DF2, RPBE-D3, HSE06-D3 and ωB97M-V are self-consistent single points on those structures, at 510 eV (570 for ωB97M-V). D3 is the dftd3 library's, with zero damping for RPBE and Becke–Johnson damping for HSE06. The free adsorbate is in a box, at Γ. The DFT code's cutoffs are the middle of a smooth edge, and its single points have its search for lower electronic states. Its runs with the adsorbate are spin-polarised, with a free moment.", "slab": "The slab was cut from the bulk crystal, with 3 trilayers, of which the lowest is held. Its back is bare and relaxed. Its cell has 72 O and 48 In, and one adsorbate on one side, which is 0.56 per nm².", "search": "The learned potential PET-MAD with D3 proposed poses from 80 starts and 24 further moves. DFT took a few steps in 21 trials, starting with 0 or 2 unpaired electrons, and went on to relax 5. The search was for the whole molecule, and didn't look for its reactions, whose products may lie much lower. Starts were put in contact, so a barrier may lie between the gas and a structure here.", "known_errors": "Against 25 measured energies of small molecules on bare MgO, TiO₂ and ZnO, r²SCAN+rVV10 passed our check. It missed them by 0.12 eV on average (20% of their mean), always binding too strongly, and changes between like cases by 0.08 eV (23%). The other methods' errors in the energies were 9% in rev-vdW-DF2, 17% in RPBE-D3, 24% in HSE06-D3 and 19% in ωB97M-V. None of those adsorbates was a radical or a reactive fragment, so this case counts as unchecked. In 76 adsorptions of molecules on silicon and, less often, its oxide and nitride, mostly weak ones, the mean differences from our values corrected to CCSD(T) were 8% (0.05 eV) for r²SCAN+rVV10, 10% for rev-vdW-DF2, 12% for ωB97M-V, 15% for RPBE-D3 and 17% for HSE06-D3. In 70 random cases, two searches that were at least as thorough as this one differed by over 0.05 eV in five (by up to 1.2 eV, or about 50%), and in a sixth only one of them found a minimum with the molecule whole. So a lower structure is missed in a few per cent or more. In 25 cases, 1.3 to 2 times the area moved the energy by 0.02 eV on average (1%), and 0.19 at most. In 27 cases on nine crystalline faces, a slab half as thick again moved it by 0.01 eV on average (1%) and 0.08 at most, but on rutile TiO₂(110) the thickness moved it by up to 0.3 eV (12%).", "adsorption_energy_eV": {"r²SCAN+rVV10": -0.27, "rev-vdW-DF2": -0.17, "RPBE-D3": -0.14, "HSE06-D3": -0.16, "ωB97M-V": -0.22}, "agreement": "The 5 functionals agree on the sign. They span 0.13 eV, or 48% of r²SCAN+rVV10's value.", "in_r²SCAN+rVV10": {"geometry": {"about": "A bond here is a distance within 0.4 Å of the sum of two covalent radii, or 0.3 Å with H.", "binding": "No atom of it is within bonding distance of the surface, and it has no ordinary hydrogen bond.", "pair_that_comes_nearest_to_a_bond_ang": {"adsorbate O to surface In": 2.91}, "height_of_its_lowest_O_over_the_outermost_O_ang": 1.21, "its_most_changed_bonds_free_and_adsorbed_ang": {"O–O": [[1.205, 1.207]]}, "largest_move_in_the_slab_but_for_H_ang": {"O": 0.02}, "shortest_distance_to_its_periodic_images_ang": 13.28}, "parts_of_the_energy_eV": {"straining_the_slab": 0.0, "straining_the_adsorbate": 0.0, "joining_the_two_in_those_shapes": -0.27}, "rVV10's_term_within_the_whole_eV": -0.13, "bader_charges_e": {"net_on_the_adsorbate's_atoms": -0.03}, "dipole_of_the_free_adsorbate_debye": 0.0, "shift_of_the_vacuum_level_on_adsorption_eV": -0.07, "moments_muB": {"free_adsorbate": 2.0, "clean_slab": 0.0, "slab_with_the_adsorbate": 2.0, "of_which_on_the_adsorbate_by_hirshfeld": 1.94}, "vibrations": {"about": "Harmonic and unscaled. The slab is fixed. Modes against the surface are rough, and those under 100 cm⁻¹ aren't listed.", "free_per_cm": [1627], "adsorbed_per_cm": [1591, 118], "change_of_zero_point_energy_on_adsorption_eV": 0.02}, "structure": {"about": "In Å, from the slab's nearest atom, with z along the outward normal.", "cell_ang": [[14.324, 0.0, 0.0], [-7.162, 12.405, 0.0], [0.0, 0.0, 25.0]], "adsorbate": ["O -1.66 -0.99 2.18", "O -1.63 -2.19 2.28"], "nearest_atoms_of_the_slab": ["In 0.00 0.00 0.00", "In -1.80 -3.51 -0.36", "O -2.01 0.50 -0.64", "O -0.08 -4.37 0.46", "O -3.53 -2.34 -0.41", "O 1.49 -1.14 0.97", "In -4.00 -0.11 -0.14", "O -0.40 -1.92 -0.89", "O -0.16 2.06 0.60", "In 1.46 -2.99 -0.13"]}}, "orbital_levels_from_the_vacuum_eV": {"about": "A thin slab's edges differ from a thick crystal's, and may be those of either face. An empty level within 1.2 eV of the vacuum is left out.", "r²SCAN+rVV10": {"clean_slab_over_the_whole_zone": {"highest_filled": -6.5, "lowest_empty": -5.09}, "free_adsorbate": {"highest_filled": -7.38, "lowest_empty": -3.94}, "with_the_adsorbate_on_the_mesh": {"highest_filled": -6.44, "lowest_empty": -5.4, "shares_of_those_on_the_adsorbate": [0.0, 0.93]}}, "HSE06": {"clean_slab_over_the_whole_zone": {"highest_filled": -7.18, "lowest_empty": -4.79}, "free_adsorbate": {"highest_filled": -8.58, "lowest_empty": -3.29}, "with_the_adsorbate_on_the_mesh": {"highest_filled": -7.12, "lowest_empty": -4.73, "shares_of_those_on_the_adsorbate": [0.0, 0.86]}}}, "runs_below": "They are those on the slab with its adsorbate, and any that ran out of memory. The references' had like inputs, and are left out with their warnings. The first steps were stopped after six on purpose, which the DFT code can call a failure.", "run_times": ["search for poses with the learned potential PET-MAD-S 1.6.0 and D3 (122 atoms): 1,117 s on 16 vCPUs (AMD EPYC).", "r²SCAN+rVV10 first steps from several poses in the DFT code, 5 runs (122 atoms): 650 to 985 s each on 8 vCPUs (AMD EPYC, Intel Xeon).", "r²SCAN+rVV10 relaxation, 5 runs (122 atoms): 251 to 484 s each on 8 vCPUs (AMD EPYC).", "r²SCAN+rVV10 forces at displaced structures, for vibrations, in the DFT code (122 atoms): 1,162 s on 8 vCPUs (AMD EPYC).", "r²SCAN+rVV10 single point, 2 runs (122 atoms): 670 to 759 s each on 8 vCPUs (AMD EPYC).", "rev-vdW-DF2 and RPBE single points (122 atoms): 1,964 s on 8 vCPUs (AMD EPYC).", "HSE06 single point (122 atoms): 30 s on one H200.", "ωB97M-V single point (122 atoms): 111 s on one H200."]}